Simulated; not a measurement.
{"formula": "CaBi(BO3)2", "space_group": "R-3", "property": "lattice thermal conductivity", "of": {"temperature_K": 300}, "method": {"name": "the phonons' Boltzmann equation with three-phonon, four-phonon and isotope scattering but none by spins, and wave-like tunnelling between branches, on forces from r²SCAN", "program": "The DFT code, phono3py 4.13 and FourPhonon 1.3, with our own scripts for the force constants", "known_error": "In our test of r²SCAN near 300 K on 44 crystals that are bonded in three dimensions, it lay typically 13% above single crystals' measured values and 50% above polycrystals', and one in ten was off by a factor of 2. None of those was a metal or a magnet, or held hydrogen."}, "notes": ["The crystal is taken as perfectly ordered, and any mixing of its elements on one kind of site, as in a solid solution, would usually lower the conductivity, and greatly if their masses differ widely.", "The conductivity is a mean over directions, for the perfect lattice as it is at 0 K, whether or not that survives to this temperature.", "The force constants were fitted to the forces in 130 randomly displaced supercells, without the long-range forces of Born charges, for which the crystal's gap in r²SCAN is too narrow.", "The forces are those of the ferromagnetic state that was calculated, at 0 K. Heat that the spins carry is left out, and so is their scattering of phonons. That scattering would lower the lattice's part, above all where the spins are disordered. In our test at 300 K, MnF₂, MnO and MnTe, and NiO and Fe₂O₃ with a U, came out at 0.7 to 1.4 times their measured conductivities, but Cr₂O₃ at 3.4 times.", "The strongest bonds set the cubic forces' share, which says little of a loosely held atom.", "The carriers' medians are weighted by the heat that each mode carries, and that of the free path needn't be the product of the other two. These medians follow whichever modes still carry the heat, so more scattering can raise them.", "Branches are counted from the lowest at each wavevector.", "The phonons' mesh has 1,089 wavevectors, and a listed mode's share of the heat is that of all its equivalent wavevectors together. The modes nearest Γ also stand for the longer waves that the mesh misses, so their shares, and those of the lowest frequencies, depend on the mesh.", "Tunnelling between branches is in the conductivity, and is left out of the shares of the heat and of the medians.", "The heat capacity and the diffusivity too are the vibrations' alone.", "Wavevectors q are in the reciprocal axes of the conventional cell.", "The vibrations are calculated without spin–orbit coupling, which can shift them with such heavy atoms.", "The remaining notes are on the crystal's structure and ground state.", "r²SCAN can choose the wrong magnetic order, or give one to a crystal that really has none."], "caution": "The crystal's structure or ground state is in some doubt; see the notes after the results.", "values": {"conductivity_W_per_m_K": 3.7, "conductivity_by_axis_W_per_m_K": {"a": 4.1, "b": 4.1, "c": 3.0}, "isotopically_pure_conductivity_W_per_m_K": 3.8, "conductivity_in_100_nm_grains_W_per_m_K": 2.8, "conductivity_by_axis_within_one_100_nm_grain_W_per_m_K": {"a": 3.1, "b": 3.1, "c": 2.2}, "frequency_below_which_heat_is_carried_in_100_nm_grains_cm-1": {"50%": 72, "90%": 199}, "percent_of_heat_by_the_lowest_three_branches_in_100_nm_grains": 70, "lattice_thermal_diffusivity_mm2_per_s": 1.6, "isochoric_heat_capacity_MJ_per_m3_K": 2.3, "heat_carriers": {"median_free_path_nm": 20, "median_speed_km_per_s": 2.5, "median_lifetime_ps": 6.8, "percent_of_heat_capacity_that_carries_half_the_heat": 1.1}, "frequency_below_which_heat_is_carried_cm-1": {"50%": 60, "90%": 183}, "percent_of_heat_by_frequency_cm-1": {"0 to 25": 5, "25 to 50": 39, "50 to 75": 20, "75 to 100": 13, "100 to 125": 1, "125 to 150": 4, "150 to 175": 6, "175 to 200": 5, "200 to 225": 2, "over 225": 5}, "percent_of_heat_by_branch": {"1": 25, "2": 27, "3": 25, "4": 2, "5": 2, "6": 4, "7 to 30": 15}, "modes_that_carry_the_most_heat": [{"branch": 3, "at": "q = (1/11, 0, 0)", "equivalent_wavevectors": 6, "frequency_cm-1": 44, "speed_km_per_s": 6.0, "lifetime_ps": 17, "percent_of_heat": 5.8}, {"branch": 2, "at": "q = (1/11, 0, 0)", "equivalent_wavevectors": 6, "frequency_cm-1": 26, "speed_km_per_s": 3.8, "lifetime_ps": 41, "percent_of_heat": 5.6}, {"branch": 3, "at": "q = (0, 0, 1/3)", "equivalent_wavevectors": 2, "frequency_cm-1": 31, "speed_km_per_s": 4.6, "lifetime_ps": 57, "percent_of_heat": 4.1}, {"branch": 1, "at": "q = (1/11, 0, 0)", "equivalent_wavevectors": 6, "frequency_cm-1": 20, "speed_km_per_s": 3.1, "lifetime_ps": 32, "percent_of_heat": 3.1}, {"branch": 1, "at": "q = (0, 1/11, 1/3)", "equivalent_wavevectors": 6, "frequency_cm-1": 29, "speed_km_per_s": 3.1, "lifetime_ps": 29, "percent_of_heat": 2.4}, {"branch": 2, "at": "q = (1/11, 0, 1/3)", "equivalent_wavevectors": 6, "frequency_cm-1": 26, "speed_km_per_s": 2.6, "lifetime_ps": 42, "percent_of_heat": 2.3}, {"branch": 3, "at": "q = (0, 1/11, 1/3)", "equivalent_wavevectors": 6, "frequency_cm-1": 48, "speed_km_per_s": 4.7, "lifetime_ps": 12, "percent_of_heat": 2.2}, {"branch": 1, "at": "q = (1/11, 0, 1/3)", "equivalent_wavevectors": 6, "frequency_cm-1": 25, "speed_km_per_s": 2.6, "lifetime_ps": 36, "percent_of_heat": 2.0}], "heat_capacity_weighted_anharmonic_linewidth_percent_of_frequency": 2.2, "cubic_forces_at_classical_thermal_displacements_percent_of_harmonic": 16, "four_phonon_percent_of_heat_carrying_phonons_scattering": 8, "tunnelling_percent_of_conductivity": 8}, "structure": {"cell": {"a": 5.021, "c": 16.737}, "sites": [["Ca", "3a", 0, 0, 0], ["Bi", "3b", 0, 0, 0.5], ["B", "6c", 0, 0, 0.2445], ["O", "18f", 0.0023, 0.2752, 0.246]], "relaxed_in": "r²SCAN", "starting_structure": "a calculated one from the Alexandria database"}, "ground_state": {"method": "r²SCAN", "program": "dft", "energy_above_hull_meV_per_atom": 45, "magnetic_order": "ferromagnetic", "kind_of_order_is_decided_in_this_method": false}, "notes_on_the_results": {"notes": ["The conductivity would be 8% higher without four-phonon scattering, and unchanged in the relaxation-time approximation.", "Our own correction for the longest sound waves, which phono3py's mesh samples poorly, gives 12% of the conductivity.", "The grains' walls are taken to scatter every phonon. The conductivity in grains includes 0.28 W/(m K) of tunnelling, which was calculated again with the walls' scattering added to the modes' widths. The values by axis within one grain include tunnelling.", "Tunnelling isn't calculated again for the mean values without four-phonon scattering and with one isotope of each element, but is held at 0.29 W/(m K).", "By the fitted force constants, the lowest optical mode at Γ is 114 cm⁻¹, with 75% of its kinetic energy on O and 13% on Ca; and the lowest mode of the waves that double the cell, at q = (0, 1/2, 1), is 57 cm⁻¹, with 70% of its kinetic energy on Bi, 15% on Ca and 14% on O. A mode can be low because its atoms are heavy, so these shares needn't show which atom is held most loosely.", "A separate calculation of its harmonic spectrum, by frozen waves, found no imaginary mode at its own wavevectors.", "The remaining notes are on the crystal's structure and ground state.", "The magnetic order is undecided, since a rougher run with opposed spins, which are slight within the atomic spheres, ended near or below parallel spins and wasn't followed up.", "In r²SCAN, a gap as narrow as this crystal's is often half the real one, or less.", "By the formula's charges, its Bi has a partly filled s shell, so in the real crystal those ions may split into two valences, and have no moments. In our tests the lowest forms of BaBiO₃, SrBiO₃ and BiO₂ had two Bi sites and no moments."]}, "run_times": {"this_property": ["Drawing of randomly displaced supercells: 2 s on 4 vCPUs (AMD EPYC).", "r²SCAN single point, 146 runs (spin-polarised): from 13 s (30 atoms, 36 k-points) to 1.9 min (50 atoms, 84 k-points) on 16 vCPUs, summing to 78 min.", "phono3py and FourPhonon, phonon Boltzmann transport with three-phonon scattering and randomly sampled four-phonon processes, after a fit of force constants to given forces (10 atoms, 1,089 three-phonon q-points): 3.8 min on 16 vCPUs (Intel Xeon).", "Together these used 22 vCPU-hours."]}}